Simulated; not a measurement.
{"material": "perovskite SrGeO₃, stress-free", "wanted": "its permittivity, soft modes and gap, as a capacitor's dielectric", "series": ["perovskite SrMO₃, stress-free: M changes", "perovskite AGeO₃, stress-free: A changes"], "method": "Plane-wave PAW DFT in VASP 6.6.1 (a patched build, r10), at 0 K and without spin, in a neutral periodic cell, Sr₄Ge₄O₁₂. It has a cutoff of 600 eV, mostly the GW potentials, a correction for Pulay stress, and 16 k-points, moved a quarter of a step off Γ. The learned potential PET-MAD searched for distortions from 34 shaken starts, and PBEsol relaxed its lowest minimum. Each functional relaxed the atoms and the lattice itself, and went on downhill wherever a vibration at Γ was unstable, alone or with a strain, whose stiffness was taken from the learned potential. So only distortions with this cell's period were tried. Force constants are by central differences: along all 57 directions in PBEsol, and along the soft and polar ones (10 in r²SCAN+rVV10 and 11 in the LDA) in the others, with PBEsol's between the rest. Optical permittivities and Born charges are by perturbation theory, which VASP doesn't have for meta-GGAs. So each permittivity that is labelled r²SCAN+rVV10 has that functional's structure and forces, but PBEsol's optical part and Born charges on that structure. For fields of 1 MV/cm, the atoms are relaxed at fixed strain under the field's forces on their zero-field Born charges, with the symmetry that the field leaves. Gaps are on a finer mesh through Γ. A hybrid's is for the r²SCAN+rVV10 structure, as PBEsol's gap there plus the hybrid's change from it on a coarse mesh. The dielectric-dependent hybrid is PBE0 with its share of exact exchange set to 1 over PBEsol's mean optical permittivity there. In r²SCAN+rVV10 the force on an atom of Ge has a numerical ripple as it crosses the real-space grid. That was measured by sliding the whole crystal rigidly, at one k-point, and taken off the force constants, though some of it remains in the structure and in the values in a field. G₀W₀'s gap is likewise PBEsol's plus its change, from PBEsol's orbitals in the primitive cell, with full-frequency screening and the basis extrapolated from cutoffs of 250 and 400 eV. ", "definitions": "Permittivities are relative and at fixed strain, for one domain with classical ions at 0 K, and have no part from moving walls, hopping defects or carriers. a, b and c are the conventional axes of the ideal perovskite structure, as this cell deforms them. Where it shears them, values along a, b and c are along the three perpendicular directions that lie nearest to them. A mean is a third of the trace. A numerical range is for every force constant being 0.1 eV/Å² stiffer or softer, and a permittivity is given as over a value where a direction that carries a dipole is too flat to resolve. The permittivity between two fields is the change in electric displacement over the change in field, each applied to the relaxed cell. An axis's soft mode is the lowest transverse vibration that gives at least a tenth of the ions' permittivity along it, or else the one that gives most. Where several give about a tenth, a slight change in the forces can change which that is. A negative frequency is an imaginary one. A polar distortion is one that allows a polarisation which the ions on their ideal sites wouldn't, and may be only a dopant's off-centring. Shifts are from the nearest ideal sites, less the anions' mean shift. Their polarisation has no part from the electrons, and includes that of the atoms that move around a dopant or vacancy, which isn't ferroelectricity. Space groups hold within 0.012 Å, and coordinations are Hoppe's effective ones. A cell's framework is the bonds of the cations on Ge's sites, up to 1.3 times each one's mean length. The cell counts as its phase while it keeps most of the ideal framework's bonds, gains few others, and keeps roughly its shape, so it may be tilted, distorted, or rebuilt around a dopant.", "known_errors": ["Against measurements, where the first method is judged by marks that were set beforehand. In these checks alone, a cell with any polar distortion counts as having a 1/ε of 0, since none of the measured crystals is ferroelectric.", "1/ε of zirconates, hafnates, scandates and like perovskites at room temperature, in r²SCAN+rVV10, PBEsol and the LDA: 22 values are off by a mean 10%, 13% and 11%, or with signs −2.5%, −8% and −2.3% (mark 20%). That passes.", "1/ε between undoped oxides or their axes, in r²SCAN+rVV10, PBEsol and the LDA: 20 changes are off by 23%, 24% and 26% of their mean size (mark 50%); the sign is right in 20, 20 and 20 of 20 (mark 80%). That passes. Scored again afterwards, with each polar cell's own permittivity: 20 changes are off by 24%, 26% and 26% of their mean size; the sign is right in 20, 19 and 20 of 20.", "The permittivity in a field has no check against measurements for such oxides.", "Undoped oxides' soft modes at room temperature, in r²SCAN+rVV10, PBEsol and the LDA: 11 values are off by a mean 17%, 27% and 15%, or with signs −14%, −27% and −9% (mark 15%). That misses.", "Undoped oxides' lattice constants at room temperature, in r²SCAN+rVV10, PBEsol and the LDA: 12 values are off by a mean 0.2%, 0.3% and 1.2%, or with signs −0.2%, −0.3% and −1.2% (mark 0.5%). That passes.", "Undoped oxides' optical permittivity, which for the first method is PBEsol's on its structure, in r²SCAN+rVV10, PBEsol and the LDA: 7 values are off by a mean 15%, 16% and 15%, or with signs 15%, 16% and 15% (mark 10%). That misses.", "Undoped oxides' gaps, mostly optical ones, in HSE06, the dielectric-dependent hybrid, r²SCAN+rVV10, PBEsol and the LDA: 18 values are off by a mean 8%, 6%, 29%, 42% and 40%, or with signs −2.6%, 3.0%, −29%, −42% and −40% (mark 10%); 11 changes are off by 38%, 20%, 38%, 48% and 43% of their mean size (mark 50%); the sign is right in 10, 11, 10, 9 and 10 of 11 (mark 80%). That passes.", "A ferroelectric cell's permittivity is that of one frozen domain. So a dopant or strain that makes it more polar can lower it here, and yet raise it at room temperature, by bringing the Curie point nearer. No such permittivity has a check against measurements.", "A finer k-mesh moved a soft mode's force constant by up to 0.1 eV/Å² in rutile, anatase and SrTiO₃, which is about 3% of a permittivity of 100, and 30% of one of 1,000. Equivalent axes can differ by as much. Four cases were repeated whole on finer meshes, which moved their gaps by under 1%.", "In the first 63 repeats in Quantum ESPRESSO, with other potentials, PBEsol's 1/ε differed by a median 3%. Soft crystals differed more: KTaO₃'s permittivity was about 330 here and 2,500 there, and BaO's 109 and 75.", "The learned potential slightly favours polar forms. Of the first 135 cells that were searched again from another seed, two ended lower, by 1 and 4 meV per formula unit. "], "doubts": ["Some of these results are doubtful; see the notes after them."], "static_permittivity_along_a_b_c": {"r²SCAN+rVV10": [19.9, 19.9, 19.9], "PBEsol": [23.4, 22.0, 22.0], "LDA": [20.5, 19.8, 19.8]}, "mean_static_permittivity": {"r²SCAN+rVV10": 19.9, "PBEsol": 22.5, "LDA": 20.0}, "optical_permittivity_along_a_b_c": {"PBEsol on the r²SCAN+rVV10 structure": [4.87, 4.87, 4.87], "PBEsol": [4.98, 5.03, 5.03], "LDA": [4.69, 4.72, 4.72]}, "along a (the most polarisable axis in PBEsol)": {"static_permittivity's_numerical_range": {"r²SCAN+rVV10": [19.7, 20.1], "PBEsol": [23.1, 23.7], "LDA": [20.3, 20.7]}, "permittivity_between_fields_of_±1_MV_per_cm": {"r²SCAN+rVV10": 20.1, "PBEsol": 23.4, "LDA": 20.4}, "polarisation_gained_in_each_field_uC_per_cm2": {"r²SCAN+rVV10": [1.69, 1.69], "PBEsol": [1.98, 1.98], "LDA": [1.72, 1.72]}, "energy_stored_in_each_field_J_per_cm3": {"r²SCAN+rVV10": [0.85, 0.85], "PBEsol": [0.99, 0.99], "LDA": [0.86, 0.86]}}, "soft_mode_along_a_b_c_per_cm": {"r²SCAN+rVV10": [184, 184, 184], "PBEsol": [250, 173, 173], "LDA": [188, 181, 181]}, "its_share_of_the_ions'_permittivity": {"r²SCAN+rVV10": [0.2, 0.2, 0.2], "PBEsol": [0.83, 0.19, 0.19], "LDA": [0.14, 0.2, 0.2]}, "the_cell's_lowest_and_highest_optical_vibration_per_cm": {"PBEsol": [22, 772]}, "gap_eV": {"r²SCAN+rVV10": 0.96, "PBEsol": 0.71, "LDA": 0.9, "HSE06": 2.1, "dielectric-dependent hybrid": 2.38, "G₀W₀": 2.37}, "dielectric-dependent_hybrid's_share_of_exact_exchange": 0.205, "space_group": {"r²SCAN+rVV10": "Pm-3m", "PBEsol": "I4/mcm", "LDA": "I4/mcm"}, "a_b_c_A": {"r²SCAN+rVV10": [3.797, 3.797, 3.798], "PBEsol": [3.829, 3.795, 3.795], "LDA": [3.785, 3.759, 3.759]}, "angles_deg": {"r²SCAN+rVV10": [90.0, 90.0, 90.0], "PBEsol": [90.0, 90.0, 90.0], "LDA": [90.0, 90.0, 90.0]}, "volume_per_formula_unit_A3": {"r²SCAN+rVV10": 54.76, "PBEsol": 55.14, "LDA": 53.5}, "mean_polar_shift_of_Ge_along_a_b_c_A": {"r²SCAN+rVV10": [0.0, 0.0, 0.0], "PBEsol": [0.0, 0.0, 0.0], "LDA": [0.0, 0.0, 0.0]}, "mean_angle_at_the_anions_that_join_octahedra_deg": {"r²SCAN+rVV10": 180.0, "PBEsol": 173.4, "LDA": 174.3}, "saddles_that_it_left": {"PBEsol": ["Pm-3m, with a vibration of 98i per cm, for a gain of 7.08 meV per formula unit"]}, "what_explains_them_in_r²SCAN+rVV10": {"by_element": {"Sr": {"mean_bond_A": 2.685, "shortest_bond_A": 2.685, "coordination": 12.0, "largest_shift_A": 0.0, "mean_PBEsol_born_charge_along_a_b_c_e": [2.59, 2.59, 2.59]}, "Ge": {"mean_bond_A": 1.899, "shortest_bond_A": 1.899, "coordination": 6.0, "largest_shift_A": 0.0, "mean_PBEsol_born_charge_along_a_b_c_e": [4.54, 4.54, 4.54]}, "O": {"largest_shift_A": 0.0, "mean_PBEsol_born_charge_along_a_b_c_e": [-2.38, -2.38, -2.38]}}, "framework's_bonds": {"ideal": 24, "lost": 0, "new": 0}, "valence_edge": {"over_the_mean_potential_at_the_oxygen_cores_eV": 122.42, "elements'_shares": {"O": 0.99}}, "conduction_edge": {"over_the_mean_potential_at_the_oxygen_cores_eV": 123.38, "elements'_shares": {"Ge": 0.76, "O": 0.24}}}, "second_code": {"method": "PBEsol in Quantum ESPRESSO 7.5, with PseudoDojo's norm-conserving potentials at 100 Ry, on VASP's PBEsol structure and k-points. It has its own optical permittivity, Born charges and forces, with the ions free only along VASP's responses to fields. A negative inverse means that this structure is unstable there.", "1000_over_each_principal_static_permittivity": {"VASP": [42.7, 45.4, 45.4], "Quantum ESPRESSO": [41.5, 44.2, 44.2]}, "mean_optical_permittivity": {"VASP": 5.01, "Quantum ESPRESSO": 5.05}, "its_pressure_less_VASP's_GPa": -0.4}, "wholly_in_r²SCAN+rVV10": {"method": "The same structure and force constants, with r²SCAN+rVV10's own optical permittivity and Born charges, from finite fields on a k-mesh of their own. In tests in PBEsol, such meshes made the optical permittivity 2 to 3% too low.", "static_permittivity_along_a_b_c": [19.1, 19.1, 19.1], "optical_permittivity_along_a_b_c": [4.19, 4.19, 4.19]}, "r²SCAN+rVV10_structure": {"cell_A": [[3.797, 3.797, 0.0], [3.797, -3.797, 0.0], [0.0, 0.0, -7.595]], "fractional_positions": {"Sr": "0.0000 0.0000 0.5000; 0.0000 0.0000 0.0000; 0.5000 0.5000 0.5000; 0.5000 0.5000 0.0000", "Ge": "0.0000 0.5000 0.7500; 0.0000 0.5000 0.2500; 0.5000 0.0000 0.7500; 0.5000 0.0000 0.2500", "O": "0.0000 0.5000 0.5000; 0.0000 0.5000 0.0000; 0.2500 0.2500 0.7500; 0.5000 0.0000 0.5000; 0.2500 0.2500 0.2500; 0.5000 0.0000 0.0000; 0.2500 0.7500 0.7500; 0.2500 0.7500 0.2500; 0.7500 0.2500 0.7500; 0.7500 0.7500 0.7500; 0.7500 0.2500 0.2500; 0.7500 0.7500 0.2500"}}, "notes_on_the_results": {"doubts": ["In r²SCAN+rVV10, PBEsol and the LDA a vibration is so flat that the space group, and the directions of any tilts or polarisation, aren't settled.", "In r²SCAN+rVV10, PBEsol and the LDA the gap is under 1 eV, where a functional's error in it weighs heavily on the permittivity."]}, "run_times": ["a search with the learned potential PET-MAD, 4 runs (10 to 20 atoms): 43 to 69 s each on 16 vCPUs (AMD EPYC, Intel Xeon).", "PBEsol permittivity and Born charges by perturbation theory in Quantum ESPRESSO (20 atoms): 1,320 s on 16 vCPUs (AMD EPYC).", "PBEsol forces on displaced atoms in Quantum ESPRESSO, 3 runs (20 atoms): 226 to 323 s each on 16 vCPUs (AMD EPYC, Intel Xeon)."]}